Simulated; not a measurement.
{"formula": "MgMnCm2O6", "space_group": "P2_1/c", "property": "magnetic ground state among collinear orders", "method": {"name": "r²SCAN+U (U = 1.7 eV on Mn)", "program": "dft", "known_error": "On oxides and halides with a U in our tests, it told rightly whether a magnet has a net moment or is an antiferromagnet in 158 of 184, missed measured ordered moments by 0.3 μB on average, and gave an order to 10 of 11 that really have none."}, "notes": ["The moments are spins alone, and a site's is that within a sphere whose radius is about 0.4 of its atom's shortest bond.", "The values with spin–orbit coupling rest on a further run, with no atom moved and the spins started along c. All the others leave it out.", "Nearly all the compounds of Cm from which the hull is built are copies of like elements' compounds, so a missing competing phase is likelier than usual.", "In our tests on oxides, the gap in r²SCAN with a U missed measured ones by 0.5 eV on average, and was about as often too wide as too narrow.", "With spin–orbit coupling a gap in r²SCAN+U is usually too narrow, so it needn't be nearer the real one than the gap without."], "caution": "Some of these results are doubtful; see the notes after them.", "structure": {"cell": {"a": 5.387, "b": 5.523, "c": 9.382, "beta": 125.19}, "sites": [["Mg", "2a", 0, 0, 0], ["Mn", "2d", 0.5, 0, 0.5], ["Cm", "4e", 0.2379, 0.0511, 0.7498], ["O", "4e", 0.1739, 0.1992, 0.456], ["O", "4e", 0.2557, 0.718, 0.4529], ["O", "4e", 0.3454, 0.0223, 0.2597]], "relaxed_in": "r²SCAN+U (U = 1.7 eV on Mn)", "starting_structure": "a guess, made by putting other elements into another crystal's structure, with its cell estimated from like compounds, by learned potentials and a fit to DFT's volumes"}, "values": {"magnetic_order": "antiferromagnetic", "kind_of_order_is_decided_in_this_method": true, "net_moment_μB_per_formula_unit": 0.0, "site_moments_μB": {"Mn": [2.6, -2.6], "Cm": [6.39, -6.39]}, "with_spin_orbit": {"sizes_of_spin_moments_μB": {"Mn": 2.6, "Cm": 6.21}}, "without_it_on_the_same_k_points": {"sizes_of_spin_moments_μB": {"Mn": 2.6, "Cm": 6.39}}, "list_of_orders": [{"order": "the ground state's order (spins opposed in all of the Cm–Mn pairs at 3.15 Å, half at 3.26 Å, all of the Cm–Cm pairs at 3.88 Å, half at 5.19 Å and half of the Mn–Mn pairs at 5.44 Å)", "energy_meV_per_magnetic_atom": -15.1}, {"order": "spins opposed in half of the Cm–Mn pairs at 3.15 Å, half at 3.26 Å, all of the Cm–Cm pairs at 3.88 Å, none at 5.19 Å and all of the Mn–Mn pairs at 5.44 Å", "energy_meV_per_magnetic_atom": -13.7}, {"order": "spins opposed in half of the Cm–Mn pairs at 3.15 Å, half at 3.26 Å, all of the Cm–Cm pairs at 3.88 Å, none at 5.19 Å and none of the Mn–Mn pairs at 5.44 Å", "energy_meV_per_magnetic_atom": -13.5}, {"order": "spins opposed in all of the Cm–Mn pairs at 3.15 Å, none at 3.26 Å, none of the Cm–Cm pairs at 3.88 Å, all at 5.19 Å and all of the Mn–Mn pairs at 5.44 Å", "energy_meV_per_magnetic_atom": -11.6}, {"order": "Cm opposed to Mn (spins opposed in all of the Cm–Mn pairs at 3.15 Å, all at 3.26 Å, none of the Cm–Cm pairs at 3.88 Å, none at 5.19 Å and none of the Mn–Mn pairs at 5.44 Å)", "energy_meV_per_magnetic_atom": -9.0}, {"order": "parallel spins", "energy_meV_per_magnetic_atom": 0}]}, "ground_state": {"method": "r²SCAN+U", "program": "dft", "energy_above_hull_meV_per_atom": 0}, "notes_on_the_results": {"notes": ["By their coarse meshes of k-points, the list's energies can be several meV off.", "Spins are opposed in all of the Cm–Mn pairs at 3.14 Å and in half at 3.26 Å. The pairs that O bridges at over 140° are Cm–O–Cm at 5.18 Å (160°), half opposed.", "This is the lowest state found from 21 collinear starts. The list's distances and energies, per Mn or Cm atom, are from rougher runs with fewer k-points, on the structure relaxed from parallel spins. With the two compared states relaxed and with the full k-points, this state lies 15.5 meV per Mn or Cm atom below parallel spins. The list leaves out further states, from −13.2 up.", "The ground state's band edges weren't searched for again with spin–orbit coupling, so its gap with that may be too wide."]}}